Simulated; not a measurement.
{"formula": "La2PdAg3Sn4", "space_group": "P-4m2", "property": "relaxed structure and formation energy", "method": {"name": "r²SCAN", "program": "dft", "known_error": "On alloys and other crystals with few anions or none in our tests, it missed measured formation enthalpies by 0.05 eV per atom and volumes by 1.5% on average. Its competing phases and elements may have used any of our builds. Put on one zero, their energies agreed within 0.13 meV per atom in nine of ten, but about one magnetic run in fifty ended in another state."}, "notes": ["A learned potential took the relaxation's first steps, and DFT finished it. No distortion of lower symmetry was looked for, except any that an order of spins or orbitals brings, so the crystal may be unstable against one.", "The values with spin–orbit coupling rest on a further run, with no atom moved. All the others leave it out.", "The hull is built from a list of measured and predicted phases of these elements, in the same method. Most of those were relaxed by a learned potential and then loosely by DFT, which in a few left the potential's cell as it was.", "In our tests the cohesive energies of 22 transition metals missed by 0.4 eV per atom on average, and a compound carries its elements' errors in proportion.", "The states at the Fermi level are averaged over about 0.1 eV.", "A label such as Ag1 counts that element's sites, in the structure's order.", "The formation energy is relative to double hcp La, fcc Pd (ferromagnetic in r²SCAN, unlike the real metal; the moments lower that metal by about 10 meV per Pd atom), fcc Ag and grey Sn.", "Our list of phases has no other structure of this formula, so none was compared.", "r²SCAN puts grey tin, the reference for Sn, about 0.1 eV per atom too far below white tin, the metal (against the real difference in Mehl et al., arXiv:2010.07168). So a metal's formation energy can be about 0.1 eV too high for each Sn atom, as our fit to measured intermetallics also finds, with a wide scatter. That changes its energy above the hull only where elemental Sn is a competing phase."], "values": {"formation_energy_eV_per_atom": -0.529, "energy_above_hull_meV_per_atom": 60, "cohesive_energy_eV_per_atom": 3.89, "band_gap_eV": 0.0, "states_at_fermi_level_per_eV_per_atom": 0.43, "unenhanced_sommerfeld_coefficient_mJ_per_K2_per_mol_of_atoms": 1.01, "density_g_per_cm3": 8.11, "volume_Å3_per_atom": 24.22, "magnetic_order": "none", "formation_energy_with_spin_orbit_eV_per_atom": -0.529, "band_gap_with_spin_orbit_eV": 0.0, "states_at_fermi_level_with_spin_orbit_per_eV_per_atom": 0.43, "dimensions_of_bonding": 3, "is_polar": false, "nearest_neighbours_Å": {"Ag–Sn": 2.66, "Pd–Sn": 2.71, "La–Sn": 3.51}, "neighbours": {"La": "8 Sn (4 at 3.51 and 4 at 3.77 Å), 2 Pd at 3.53 Å and 6 Ag (2 at 3.53 and 4 at 3.56 Å) [1 more Sn at 4.08 Å]", "Pd": "4 Sn at 2.71 Å, 4 Ag at 3.27 Å and 4 La at 3.53 Å", "Ag1": "4 Sn at 2.71 Å, 4 Pd at 3.27 Å and 4 La at 3.53 Å", "Ag2": "5 Sn (1 at 2.66 and 4 at 2.81 Å) and 4 La at 3.56 Å", "Sn1 and Sn2": "4 Ag at 2.81 Å, 4 Sn at 3.27 Å and 4 La at 3.77 Å [distorted cuboctahedron]", "Sn3": "3 Ag (1 at 2.66 and 2 at 2.71 Å), 2 Pd at 2.71 Å and 4 La at 3.51 Å [1 more La at 4.08 Å]"}, "lowest_mixture_of_other_formulas": [{"formula": "LaPdAgSn2", "space_group": "P4/nmm", "share_of_atoms": 0.375, "formation_energy_eV_per_atom": -0.696, "structure_is_from": "OQMD"}, {"formula": "La3Ag4Sn4", "space_group": "Immm", "share_of_atoms": 0.275, "formation_energy_eV_per_atom": -0.645, "structure_is_from": "the Materials Project"}, {"formula": "La2PdSn6", "space_group": "Cmce", "share_of_atoms": 0.225, "formation_energy_eV_per_atom": -0.668, "structure_is_by_analogy": true}, {"formula": "Ag", "share_of_atoms": 0.125}], "energy_above_that_mixture_meV_per_atom": 60}, "structure": {"cell": {"a": 4.628, "c": 11.306}, "sites": [["La", "2g", 0, 0.5, 0.2363], ["Pd", "1a", 0, 0, 0], ["Ag", "1b", 0.5, 0.5, 0], ["Ag", "2g", 0, 0.5, 0.6404], ["Sn", "1c", 0.5, 0.5, 0.5], ["Sn", "1d", 0, 0, 0.5], ["Sn", "2g", 0, 0.5, 0.8755]], "relaxed_in": "r²SCAN", "before_relaxation": {"source": "a calculated one from the Alexandria database", "space_group": "P-4m2", "cell": {"a": 4.631, "c": 11.488}, "sites": [["La", "2g", 0, 0.5, 0.2358], ["Pd", "1a", 0, 0, 0], ["Ag", "1b", 0.5, 0.5, 0], ["Ag", "2g", 0, 0.5, 0.642], ["Sn", "1c", 0.5, 0.5, 0.5], ["Sn", "1d", 0, 0, 0.5], ["Sn", "2g", 0, 0.5, 0.8743]]}}, "notes_on_the_results": {"notes": ["No lower state came from starting with parallel or opposed spins."]}, "run_times": {"relaxation_and_ground_state": ["The learned potential PET-MAD, first guess at the structure, which DFT may not use (10 atoms): 17 s on 4 vCPUs (AMD EPYC).", "r²SCAN single point, 9 runs: from 17 s (10 atoms, 128 k-points, light settings) to 80 s (20 atoms, 64 k-points, spin-polarised, light settings) on 4 vCPUs (Intel Xeon), summing to 6.8 min.", "r²SCAN single point, 2 runs (20 atoms, 64 k-points, spin-polarised, light settings): 27 to 37 s each on 16 vCPUs (Intel Xeon).", "r²SCAN relaxation (10 atoms, 192 k-points, 5 steps): 16 s on 16 vCPUs (Intel Xeon).", "r²SCAN single point with band energies (10 atoms, 196 k-points, bands at 101 k-points): 22 s on 16 vCPUs (Intel Xeon).", "r²SCAN single point with density of states (10 atoms, 147 k-points, 1,176-point k-mesh for the density of states): 18 s on 16 vCPUs (Intel Xeon).", "r²SCAN+SOC single point with density of states (10 atoms, 147 k-points, 1,176-point k-mesh for the density of states): 75 s on 16 vCPUs (Intel Xeon).", "Together these used 80 vCPU-minutes."]}}